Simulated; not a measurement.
{"formula": "TlS", "space_group": "I4/mcm", "property": "phonon spectrum", "method": {"name": "harmonic phonons by finite displacements in r²SCAN+rVV10", "program": "The DFT code for the forces and phonopy 4.13 for the interpolation, with our own scripts for the force constants and sums", "known_error": "In our tests of r²SCAN on insulators without moments, the highest optical frequency at Γ, without any longitudinal shift, was typically 1.3% from the measured one (91 crystals) and the entropy at 298 K 1.2% (62), with nine in ten within about 6 and 4%, but one soft polar mode was 30% too low."}, "notes": ["The force constants are from frozen waves at 4 distinct wavevectors, on a superlattice that is at least 12 Å across. One further wave was calculated apart, and the interpolation doesn't use it.", "The LO–TO splitting is from Born charges and ε∞ found by perturbation theory with r²SCAN.", "The sums over the modes are given whether or not the crystal survives to each temperature, and leave out anharmonicity and thermal expansion.", "An instability between the calculated wavevectors could be missed, as could a weak one to a uniform strain.", "The Debye temperature is that of a Debye spectrum with the same mean frequency, and can lie far from the usual one, which rests on the sound waves.", "A negative frequency is an imaginary one.", "Wavevectors q are in the reciprocal axes of the conventional cell.", "The vibrations are calculated without spin–orbit coupling, which can shift them with such heavy atoms.", "The remaining notes are on the crystal's structure and ground state.", "Without spin–orbit coupling, a narrow gap in r²SCAN+rVV10 of a compound of Sb, Te, Hg or Tl can be too wide as well as too narrow."], "caution": "Some of these results are doubtful; see the notes after them.", "structure": {"cell": {"a": 7.761, "c": 6.855}, "sites": [["Tl", "4a", 0, 0, 0.25], ["Tl", "4b", 0, 0.5, 0.25], ["S", "8h", 0.1745, 0.6745, 0]], "relaxed_in": "r²SCAN+rVV10", "starting_structure": "a measured one from the Crystallography Open Database"}, "values": {"has_imaginary_modes": null, "highest_frequency_cm-1": 304, "optical_frequencies_at_gamma_cm-1": [12, 20, 20, 47, 47, 51, 56, 56, 105, 115, 123, 123, 139, 197, 218, 218, 233, 244, 244, 272, 304], "frequencies_at_zone_boundary_cm-1": {"q = (1/2, 1/2, 0)": [6, 33, 34, 35, 38, 42, 43, 46, 49, 61, 64, 118, 118, 128, 137, 156, 210, 217, 230, 236, 238, 272, 274, 296], "q = (0, 0, 1)": [9, 14, 14, 25, 25, 41, 50, 50, 67, 67, 68, 112, 123, 143, 143, 159, 218, 218, 222, 248, 254, 254, 276, 285], "q = (1/2, 0, 1/2)": [21, 21, 40, 40, 42, 42, 53, 53, 58, 58, 84, 84, 125, 125, 130, 130, 224, 224, 234, 234, 256, 256, 282, 282]}, "dispersion_cm-1": {"(ζ, 0, 0)": {"ζ = 0": [0, 0, 0, 12, 19, 19, 47, 47, 51, 56, 60, 105, 115, 123, 139, 164, 197, 218, 218, 233, 244, 271, 272, 304], "ζ = 1/4*": [-6, 12, 14, 26, 28, 28, 46, 46, 56, 56, 58, 109, 114, 124, 138, 164, 200, 219, 220, 235, 246, 268, 273, 301], "ζ = 1/2": [5, 18, 21, 32, 34, 45, 46, 48, 50, 61, 63, 117, 118, 131, 137, 162, 207, 220, 224, 238, 247, 262, 275, 296], "ζ = 3/4*": [3, 17, 24, 24, 32, 41, 47, 48, 63, 66, 68, 114, 121, 138, 142, 159, 215, 219, 222, 246, 252, 256, 276, 288], "ζ = 1": [9, 14, 14, 25, 25, 41, 50, 50, 67, 67, 68, 112, 123, 143, 143, 159, 218, 218, 222, 248, 254, 254, 276, 285]}, "(ζ, ζ, 0)": {"ζ = 0": [0, 0, 0, 12, 19, 19, 47, 47, 51, 56, 60, 105, 115, 123, 139, 164, 197, 218, 218, 233, 244, 271, 272, 304], "ζ = 1/8*": [-2, 11, 14, 19, 22, 24, 46, 47, 54, 55, 60, 107, 116, 121, 140, 163, 198, 217, 221, 234, 244, 270, 273, 303], "ζ = 1/4*": [2, 22, 23, 27, 30, 35, 44, 47, 52, 58, 60, 113, 117, 119, 141, 160, 203, 216, 227, 234, 241, 271, 274, 300], "ζ = 3/8*": [5, 31, 32, 32, 33, 42, 46, 46, 47, 61, 62, 118, 118, 122, 139, 157, 208, 215, 232, 233, 239, 272, 274, 297], "ζ = 1/2": [6, 33, 34, 35, 38, 42, 43, 46, 49, 61, 64, 118, 118, 128, 137, 156, 210, 217, 230, 236, 238, 272, 274, 296]}, "(0, 0, ζ)": {"ζ = 0": [0, 0, 0, 19, 19, 32, 47, 47, 51, 56, 56, 105, 115, 123, 123, 139, 218, 218, 233, 244, 244, 272, 274, 304], "ζ = 1/4*": [-9, -9, 24, 24, 35, 49, 49, 50, 55, 57, 57, 105, 110, 124, 124, 136, 218, 218, 232, 246, 246, 264, 279, 298], "ζ = 1/2": [14, 14, 27, 27, 48, 51, 51, 53, 61, 61, 81, 87, 126, 128, 128, 134, 220, 220, 232, 249, 249, 256, 284, 286], "ζ = 3/4*": [-7, -7, 29, 30, 30, 51, 51, 54, 65, 66, 66, 113, 117, 138, 138, 150, 219, 219, 225, 249, 252, 252, 278, 285], "ζ = 1": [9, 14, 14, 25, 25, 41, 50, 50, 67, 67, 68, 112, 123, 143, 143, 159, 218, 218, 222, 248, 254, 254, 276, 285]}}, "density_of_states": {"bin_width_cm-1": 20, "percent_of_modes": [4, 14, 20, 7, 2, 5, 11, 3, 0, 0, 4, 11, 7, 6, 5, 0]}, "mean_frequency_cm-1": 128, "mean_frequency_by_element_cm-1": {"Tl": 59, "S": 197}, "debye_temperature_of_the_mean_frequency_K": 246, "widest_gap_cm-1": 33, "branch_groups": [{"branches": 16, "range_cm-1": [0, 164], "kinetic_energy_percent": {"Tl": 71, "S": 29}}, {"branches": 8, "range_cm-1": [197, 304], "kinetic_energy_percent": {"S": 92}}], "zero_point_energy_meV_per_atom": 23.8, "vibrational_free_energy_meV_per_atom": {"50 K": 21, "100 K": 12, "200 K": -19, "298 K": -62, "600 K": -236, "1000 K": -526}, "vibrational_entropy_J_per_K_mol_atoms": {"50 K": 12.0, "100 K": 22.6, "200 K": 36.9, "298 K": 46.2, "600 K": 63.2, "1000 K": 75.8}, "isochoric_heat_capacity_J_per_K_mol_atoms": {"50 K": 12.3, "100 K": 18.2, "200 K": 22.6, "298 K": 23.8, "600 K": 24.6, "1000 K": 24.8}, "isochoric_specific_heat_at_298_K_J_per_g_K": 0.201, "mean_on_site_force_constant_N_per_m": {"Tl": 74, "S": 83}, "rms_displacement_along_one_axis_at_298_K_Å": null, "rms_displacement_along_one_axis_at_0_K_Å": null, "rms_displacement_by_axis_at_298_K_Å": null}, "ground_state": {"method": "r²SCAN+rVV10", "program": "dft", "energy_above_hull_meV_per_atom": 0, "magnetic_order": "none"}, "notes_on_the_results": {"notes": ["No mode is imaginary at the wavevectors that were calculated. Between them the interpolation dips to 14i cm⁻¹ in a few modes, which is probably its own error. Calculated directly at q = (0, 0, 1/2), where it gave 14i, the lowest mode is 14 cm⁻¹. At its other dips, calculated directly, the lowest mode is 5 cm⁻¹ at q = (1/2, 0, 0).", "The optical frequencies at Γ are without the shift of the longitudinal modes, which takes none above the highest.", "The zone's boundary is listed only where a wave doubles the cell. The softest mode there has 100% of its kinetic energy on Tl, and moves the atoms mostly along c. Tl moves furthest.", "The displacements are unsettled and may be far off, and the sums at 50 to 200 K are less sure than the rest, since they rest on the longest waves, which the interpolation makes too soft.", "A mode at Γ or on the zone's boundary is too soft, beside the calculation's noise, to be sure of its frequency or that it's real.", "The dispersion's lines are in the reciprocal axes of the conventional cell, and run from Γ up to the wave that doubles the primitive cell. A point with * is interpolated, which is least sure for the lowest branches, and can make a real mode imaginary. At ζ = 0 the longitudinal modes have their shift for that direction. Here the interpolation may well make the lowest modes too soft."]}, "run_times": {"this_property": ["r²SCAN+rVV10 single point (8 atoms, 256 k-points): 13 s on 4 vCPUs (AMD EPYC).", "r²SCAN+rVV10 single point, 25 runs: from 11 s (8 atoms, 256 k-points) to 48 s (32 atoms, 64 k-points) on 16 vCPUs (AMD EPYC), summing to 9.4 min.", "r²SCAN DFPT permittivity and Born charges with their ground state (8 atoms, 5×5×5 k-mesh, further k-points of its own for the field's response): 29 s on 16 vCPUs (AMD EPYC).", "phonopy, phonon spectrum and thermal properties from given force constants (8 atoms): 2 s on 4 vCPUs (AMD EPYC).", "phonopy, phonon density of states from given force constants (8 atoms): 2 s on 4 vCPUs (AMD EPYC).", "phonopy, phonon dispersion from given force constants (8 atoms): 2 s on 4 vCPUs (AMD EPYC).", "Together these used 2.6 vCPU-hours."]}}